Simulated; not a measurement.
{"formula": "Ba2ScO3Br", "space_group": "P4/nmm", "property": "spin–orbit splittings at the band edges", "method": {"name": "r²SCAN with spin–orbit coupling", "program": "dft", "known_error": "In our tests on 11 semiconductors with no atom heavier than tellurium, r²SCAN's split-off energies were typically 5% under the measured ones (in Carrier and Wei, arXiv:cond-mat/0403409), while its gaps are usually too narrow, and its spin splittings have had only one test against measurement (Sakano et al., arXiv:1205.3005)."}, "notes": ["The bands, and so the gap, were made self-consistent with spin–orbit coupling, with no atom moved.", "The crystal has an inversion, which with time reversal keeps every level twofold, so no band's spins are split.", "The remaining notes are on the crystal's structure and ground state.", "The gap in r²SCAN is typically 20 to 30% too narrow, by our tests."], "structure": {"origin_choice": 2, "cell": {"a": 4.219, "c": 15.51}, "sites": [["Ba", "2c", 0.25, 0.25, 0.0923], ["Ba", "2c", 0.25, 0.25, 0.3342], ["Sc", "2c", 0.25, 0.25, 0.7966], ["O", "2c", 0.25, 0.25, 0.923], ["O", "4f", 0.75, 0.25, 0.2232], ["Br", "2c", 0.25, 0.25, 0.5796]], "relaxed_in": "r²SCAN", "starting_structure": "a guess, made by putting other elements into another crystal's structure, and relaxing or resizing it with learned potentials"}, "values": {"r²SCAN_gap_without_the_coupling_eV": 4.01, "r²SCAN_gap_with_the_coupling_eV": 4.01, "valence_top_at": "M", "conduction_bottom_at": "Γ", "valence_spin_splitting_meV": 0, "valence_spin_splitting_coefficient_α_eV_Å": 0, "conduction_spin_splitting_meV": 0, "conduction_spin_splitting_coefficient_α_eV_Å": 0}, "ground_state": {"method": "r²SCAN", "program": "dft", "energy_above_hull_meV_per_atom": 0, "magnetic_order": "none"}, "notes_on_the_results": {"notes": ["Without the coupling, neither edge is a threefold level that lies clear of the other bands, so no split-off energy is given."]}, "run_times": {"this_property": ["r²SCAN+SOC single point with band energies (14 atoms, 32 k-points, with a search for the band edges over many further k-points): 9 s on 16 vCPUs (Intel Xeon)."]}}